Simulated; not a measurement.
{"formula": "ThPa2O7", "space_group": "R-3m", "property": "spin–orbit splittings at the band edges", "method": {"name": "r²SCAN with spin–orbit coupling", "program": "dft", "known_error": "In our tests on 11 semiconductors with no atom heavier than tellurium, r²SCAN's split-off energies were typically 5% under the measured ones (in Carrier and Wei, arXiv:cond-mat/0403409), while its gaps are usually too narrow, and its spin splittings have had only one test against measurement (Sakano et al., arXiv:1205.3005)."}, "notes": ["The bands, and so the gap, were made self-consistent with spin–orbit coupling, with no atom moved.", "The crystal has an inversion, which with time reversal keeps every level twofold, so no band's spins are split.", "Coordinates of k are in the reciprocal axes of the conventional cell.", "The remaining notes are on the crystal's structure and ground state.", "Few compounds of Pa have been made, so a missing competing phase is likelier than usual.", "Where empty 5f levels set the gap, that in r²SCAN can be far narrower than a hybrid functional's, and we haven't tested it against measurement.", "With spin–orbit coupling a gap in r²SCAN is usually too narrow, so it needn't be nearer the real one than the gap without."], "values": {"r²SCAN_gap_without_the_coupling_eV": 3.34, "r²SCAN_gap_with_the_coupling_eV": 3.14, "valence_top_at": "near k = (0.29, 0, 1)", "conduction_bottom_at": "zone-boundary point k = (0, 0.5, 1)", "valence_spin_splitting_meV": 0, "valence_spin_splitting_coefficient_α_eV_Å": 0, "conduction_spin_splitting_meV": 0, "conduction_spin_splitting_coefficient_α_eV_Å": 0}, "structure": {"cell": {"a": 3.891, "c": 31.831}, "sites": [["Th", "3a", 0, 0, 0], ["Pa", "6c", 0, 0, 0.4345], ["O", "3b", 0, 0, 0.5], ["O", "6c", 0, 0, 0.0754], ["O", "6c", 0, 0, 0.2207], ["O", "6c", 0, 0, 0.3599]], "relaxed_in": "r²SCAN", "starting_structure": "a calculated one from the Alexandria database"}, "ground_state": {"method": "r²SCAN", "program": "dft", "energy_above_hull_meV_per_atom": 8, "magnetic_order": "none"}, "notes_on_the_results": {"notes": ["Without the coupling, neither edge is a threefold level that lies clear of the other bands, so no split-off energy is given."]}, "run_times": {"this_property": ["r²SCAN+SOC single point with band energies (10 atoms, 100 k-points, with a search for the band edges over many further k-points): 9 s on 16 vCPUs (AMD EPYC)."]}}